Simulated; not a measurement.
{"formula": "LaZn3Ga2", "space_group": "C2/m", "property": "relaxed structure and formation energy", "method": {"name": "r²SCAN", "program": "dft", "known_error": "On alloys and other crystals with few anions or none in our tests, it missed measured formation enthalpies by 0.05 eV per atom and volumes by 1.5% on average. Its competing phases and elements may have used any of our builds. Put on one zero, their energies agreed within 0.13 meV per atom in nine of ten, but about one magnetic run in fifty ended in another state."}, "notes": ["A learned potential took the relaxation's first steps, and DFT finished it. No distortion of lower symmetry was looked for, except any that an order of spins or orbitals brings, so the crystal may be unstable against one.", "The hull is built from a list of measured and predicted phases of these elements, in the same method. Most of those were relaxed by a learned potential and then loosely by DFT, which in a few left the potential's cell as it was.", "The states at the Fermi level are averaged over about 0.1 eV.", "A label such as Zn1 counts that element's sites, in the structure's order.", "The formation energy is relative to double hcp La, hcp Zn and α-Ga.", "Our list of phases has no other structure of this formula, so none was compared."], "values": {"formation_energy_eV_per_atom": -0.436, "energy_above_hull_meV_per_atom": 65, "cohesive_energy_eV_per_atom": 2.77, "band_gap_eV": 0.0, "states_at_fermi_level_per_eV_per_atom": 0.22, "unenhanced_sommerfeld_coefficient_mJ_per_K2_per_mol_of_atoms": 0.51, "density_g_per_cm3": 6.95, "volume_Å3_per_atom": 18.89, "magnetic_order": "none", "dimensions_of_bonding": 3, "is_polar": false, "nearest_neighbours_Å": {"Ga–Ga": 2.47, "Zn–Ga": 2.5, "La–Ga": 3.15}, "neighbours": {"La": "7 Ga at 3.15 to 3.31 Å and 8 Zn at 3.39 to 3.52 Å", "Zn1": "3 Ga (2 at 2.54 and 1 at 2.66 Å), 7 Zn at 2.58 to 3.06 Å and 2 La at 3.39 and 3.44 Å [1 more Ga at 3.31 Å]", "Zn2": "4 Ga (1 at 2.54, 1 at 2.56 and 2 at 2.75 Å), 5 Zn (1 at 2.65, 2 at 2.79 and 2 at 3.04 Å) and 3 La (2 at 3.40 and 1 at 3.42 Å) [distorted cuboctahedron]", "Zn3": "3 Ga (1 at 2.50 and 2 at 2.54 Å), 6 Zn at 2.65 to 3.23 Å and 3 La (2 at 3.45 and 1 at 3.52 Å)", "Ga1": "6 Zn at 2.54 to 2.75 Å and 3 La (2 at 3.15 and 1 at 3.28 Å)", "Ga2": "1 Ga at 2.47 Å, 4 Zn (1 at 2.50 and 3 at 2.54 Å) and 4 La (2 at 3.22 and 2 at 3.31 Å)"}, "lowest_mixture_of_other_formulas": [{"formula": "LaZn2Ga2", "space_group": "I4/mmm", "share_of_atoms": 0.556, "formation_energy_eV_per_atom": -0.59, "structure_is_from": "Alexandria"}, {"formula": "LaZn13", "space_group": "Fm-3c", "share_of_atoms": 0.259, "formation_energy_eV_per_atom": -0.249, "structure_is_from": "the Materials Project"}, {"formula": "LaZnGa3", "space_group": "I4mm", "share_of_atoms": 0.185, "formation_energy_eV_per_atom": -0.589, "structure_is_from": "Alexandria"}], "energy_above_that_mixture_meV_per_atom": 65}, "structure": {"cell": {"a": 15.541, "b": 4.211, "c": 7.632, "beta": 114.83}, "sites": [["La", "4i", 0.1508, 0, 0.0778], ["Zn", "4i", 0.0314, 0, 0.3684], ["Zn", "4i", 0.3149, 0, 0.5486], ["Zn", "4i", 0.3998, 0, 0.3113], ["Ga", "4i", 0.1918, 0, 0.6892], ["Ga", "4i", 0.4794, 0, 0.8249]], "relaxed_in": "r²SCAN", "before_relaxation": {"source": "a calculated one from the Alexandria database", "space_group": "C2/m", "cell": {"a": 15.742, "b": 4.265, "c": 7.663, "beta": 115.34}, "sites": [["La", "4i", 0.1485, 0, 0.0754], ["Zn", "4i", 0.0339, 0, 0.3708], ["Zn", "4i", 0.3129, 0, 0.5454], ["Zn", "4i", 0.3971, 0, 0.3047], ["Ga", "4i", 0.1958, 0, 0.699], ["Ga", "4i", 0.4791, 0, 0.8239]]}}, "notes_on_the_results": {"notes": ["No lower state came from starting with parallel or opposed spins.", "Its electrons could fill whole bands, but these overlap the next by at least 1.17 eV."]}, "run_times": {"relaxation_and_ground_state": ["The learned potential PET-MAD, first guess at the structure, which DFT may not use (12 atoms): 11 s on 4 vCPUs (Intel Xeon).", "r²SCAN single point, 2 runs (12 atoms): 15 s (144 k-points, light settings) and 20 s (48 k-points, spin-polarised) on 4 vCPUs (AMD EPYC).", "r²SCAN single point, 9 runs: from 8 s (12 atoms, 144 k-points, spin-polarised, light settings) to 20 s (24 atoms, 72 k-points, spin-polarised, light settings) on 16 vCPUs (AMD EPYC), summing to 2.0 min.", "r²SCAN relaxation (12 atoms, 200 k-points, 5 steps): 19 s on 16 vCPUs (AMD EPYC).", "r²SCAN single point with band energies (12 atoms, 200 k-points, bands at 282 k-points): 19 s on 16 vCPUs (AMD EPYC).", "Together these used 45 vCPU-minutes."]}}